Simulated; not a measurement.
{"formula": "LaCuW2O8", "space_group": "P-1", "property": "pair of antisites", "of": {"defect": "Cu and La on each other's sites", "ends_as": "another defect, in which an exchanged atom lies far from the site that it was given", "charge": 0}, "method": {"name": "r²SCAN supercell, relaxed in a fixed cell", "program": "dft", "known_error": "It wasn't checked against measurement; in our tests larger cells changed it by up to 0.52 eV, and may change it by more where the two atoms aren't neighbours or leave their sites."}, "notes": ["Two nearby atoms of unlike elements, from among Cu, La and W, were exchanged in a supercell of 96 atoms that repeats every 10.5 Å, and all atoms were relaxed in the fixed cell.", "Only the neutral defect was calculated, though in a crystal with a gap a charged one may cost less.", "An element's sites are numbered in the order in which the structure lists them.", "The values leave out spin–orbit coupling.", "The remaining notes are on the crystal's structure and ground state.", "r²SCAN binds monovalent Cu in oxides too weakly against divalent Cu and the metal, by about 0.1 eV for each Cu atom in our test against measurement. So it makes Cu₂O unstable against CuO and Cu, though the real one is stable.", "r²SCAN puts Cu's and Ag's filled d levels too high, so such a compound's gap is typically 0.8 to 1.5 eV too narrow, and can close."], "caution": "Some of these results are doubtful; see the notes after them.", "values": {"energy_to_exchange_two_nearby_atoms_eV": 2.12}, "structure": {"cell": {"a": 7.235, "b": 7.453, "c": 7.653, "alpha": 115.33, "beta": 115.44, "gamma": 90.98}, "sites": [["La", "2i", 0.1797, 0.2823, 0.4537], ["Cu", "2i", 0.2252, 0.6914, -0.0341], ["W", "2i", 0.2703, 0.2999, 0.0312], ["W", "2i", 0.3565, 0.9002, 0.7074], ["O", "2i", 0.052, 0.3092, 0.0883], ["O", "2i", 0.1495, 0.9962, 0.8041], ["O", "2i", 0.1802, 0.6476, 0.5567], ["O", "2i", 0.1987, 0.371, 0.8189], ["O", "2i", 0.2942, 0.9856, 0.5136], ["O", "2i", 0.3883, 0.1683, 0.2531], ["O", "2i", 0.4611, 0.5292, 0.2636], ["O", "2i", 0.4814, 0.8261, 0.0116]], "relaxed_in": "r²SCAN", "starting_structure": "a measured one from the Crystallography Open Database"}, "ground_state": {"method": "r²SCAN", "program": "dft", "energy_above_hull_meV_per_atom": 13, "magnetic_order": "none"}, "notes_on_the_results": {"notes": ["The cheapest pair is Cu–La (3.66 Å), whose exchange takes 2.12 eV.", "The exchanged La ends 1.1 Å and the exchanged Cu ends 1.2 Å from the site that it was given, so the energy is that of what the swap turns into, and not of a plain pair of antisites. The distances that shorten by 0.4 Å or more, to under 3.6 Å, are 1 La–O from 2.94 to 2.41 Å, 1 La–O from 3.60 to 2.50 Å, 1 Cu–O from 2.42 to 1.86 Å, 1 Cu–O from 2.53 to 1.88 Å, 1 La–O from 3.66 to 2.64 Å, 1 La–O from 3.13 to 2.64 Å and 6 more, which may include new bonds. In all, 1 Cu and 1 La move by 1.1 to 1.2 Å.", "The crystal's gap in r²SCAN is 1.50 eV, and the swap leaves no level deep in it, and no free electrons or holes.", "One La lies 6.6 Å away, about as far as the supercell reaches, yet its bond to one O, which is 5.1 Å from the defect, goes from 2.64 to 2.74 Å. So the distortion may be that of the defect and its copies together, and a lone one's may differ. A learned potential (PET-OMat) gave DFT its first guesses. It also pushed the atoms around this pair to look for other minima, and the lowest that it reached in that way led DFT to a higher form. Also relaxed: Cu–W1 (3.16 Å) from its first guess, 0.07 eV higher; Cu–La (3.38 Å), 0.12 eV higher; Cu–La (3.66 Å) from a pushed guess, 0.21 eV higher; Cu–W2 (3.37 Å), 0.79 eV higher; Cu–W1 (3.16 Å) from a pushed guess, 1.22 eV higher. Further pairs were relaxed only with that potential, which puts La–W1 (4.12 Å), La–W2 (4.08 Å), Cu–W2 (3.38 Å) and 5 more higher, though it can misrank them."]}, "run_times": {"this_property": ["The learned potential PET-OMat, relaxations of a supercell with an antisite pair (96 atoms, 12 defect positions): 5.0 min on 16 vCPUs (AMD EPYC).", "r²SCAN relaxation in a fixed cell, 7 runs (96 atoms, 8 k-points): from 52 s (6 steps) to 2.4 min (13 steps) on 16 vCPUs (AMD EPYC), summing to 12 min.", "r²SCAN single point, 16 runs: from 19 s (24 atoms, 72 k-points) to 84 s (96 atoms, 8 k-points, spin-polarised) on 16 vCPUs (AMD EPYC), summing to 18 min.", "r²SCAN single point (24 atoms, 32 k-points): 17 s on 4 vCPUs (AMD EPYC).", "Together these used 9.1 vCPU-hours.", "Its runs, timed or not, include those on the perfect crystal."]}}